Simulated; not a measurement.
{"formula": "Ca2MnWO6", "space_group": "R3", "property": "phonon spectrum", "method": {"name": "harmonic phonons by finite displacements in r²SCAN+U", "program": "The DFT code for the forces and phonopy 4.13 for the interpolation, with our own scripts for the force constants and sums", "known_error": "In our tests of r²SCAN on magnetic insulators, mostly with a U, the highest optical frequency at Γ, without any longitudinal shift, was typically 1% from the measured one and at worst 35% (17 crystals), and the entropy, which lacks the spins' part, up to 22% too low (4)."}, "notes": ["The force constants are from frozen waves at 8 distinct wavevectors, on a superlattice that is at least 11 Å across.", "Its magnetic state has less symmetry than its space group, as has any distortion that comes with it, which can split modes, and where it makes two kinds of one named point, the softer is listed.", "The LO–TO splitting is from Born charges and ε∞ found by perturbation theory with PBEsol+U, on the crystal as relaxed in PBEsol+U, with a U of 3.9 eV on Mn and 6.2 eV on W, so the longitudinal modes and the highest frequency are less sure than the rest.", "The optical frequencies at Γ are without the shift of the longitudinal modes.", "The sums over the modes are given whether or not the crystal survives to each temperature, and leave out anharmonicity, thermal expansion and the spins' part.", "An instability between the calculated wavevectors could be missed, as could a weak one to a uniform strain.", "The Debye temperature is that of a Debye spectrum with the same mean frequency, and can lie far from the usual one, which rests on the sound waves.", "The dispersion's lines are in the reciprocal axes of the conventional cell, and run from Γ up to the wave that doubles the primitive cell. A point with * is interpolated, which is least sure for the lowest branches, and can make a real mode imaginary. At ζ = 0 the longitudinal modes have their shift for that direction. The moments make some equivalent directions unlike. Each line is only one of those, and its indices don't say which.", "Wavevectors q are in the reciprocal axes of the conventional cell.", "The values leave out spin–orbit coupling.", "The remaining notes are on the crystal's structure and ground state.", "In our tests on oxides of divalent Mn or Ni, the gap in r²SCAN with a U was mostly too narrow, by up to 1.8 eV.", "With spin–orbit coupling a gap in r²SCAN+U is usually too narrow, so it needn't be nearer the real one than the gap without.", "r²SCAN+U can choose the wrong magnetic order, or give one to a crystal that really has none."], "caution": "The crystal's structure or ground state is in some doubt; see the notes after the results.", "values": {"has_imaginary_modes": false, "highest_frequency_cm-1": 807, "optical_frequencies_at_gamma_cm-1": [148, 160, 160, 196, 197, 197, 201, 220, 221, 240, 240, 280, 280, 298, 305, 343, 344, 347, 457, 464, 464, 559, 559, 572, 613, 613, 804], "highest_longitudinal_frequency_at_gamma_cm-1": 807, "frequencies_at_zone_boundary_cm-1": {"q = (1/2, 0, 1/2)": [76, 79, 101, 111, 136, 157, 181, 192, 200, 206, 208, 228, 256, 262, 266, 298, 311, 335, 350, 357, 417, 450, 457, 507, 544, 546, 600, 635, 734, 804], "q = (0, 1/2, 1)": [76, 90, 113, 124, 132, 146, 157, 177, 189, 203, 219, 233, 244, 259, 286, 303, 318, 335, 372, 393, 420, 445, 455, 497, 559, 575, 593, 627, 714, 796], "q = (0, 0, 3/2)": [87, 88, 107, 120, 123, 123, 190, 215, 216, 238, 238, 255, 256, 256, 285, 287, 287, 347, 367, 367, 420, 448, 448, 479, 541, 541, 623, 623, 725, 804]}, "dispersion_cm-1": {"(ζ, 0, 0)": {"ζ = 0": [0, 0, 0, 148, 160, 165, 196, 197, 198, 201, 221, 231, 240, 252, 280, 284, 299, 305, 343, 347, 443, 457, 464, 494, 559, 571, 572, 613, 737, 804], "ζ = 3/4*": [75, 84, 106, 120, 137, 150, 181, 186, 198, 215, 229, 234, 252, 269, 278, 304, 313, 336, 356, 368, 409, 450, 463, 487, 543, 561, 596, 634, 725, 801], "ζ = 3/2": [76, 90, 113, 124, 132, 146, 157, 177, 189, 203, 219, 233, 244, 259, 286, 303, 318, 335, 372, 393, 420, 445, 455, 497, 559, 575, 593, 627, 714, 796]}, "(ζ, ζ, 0)": {"ζ = 0": [0, 0, 0, 148, 160, 165, 196, 197, 198, 201, 221, 231, 240, 252, 280, 284, 299, 305, 343, 347, 443, 457, 464, 494, 559, 571, 572, 613, 737, 804], "ζ = 1/3*": [81, 100, 107, 113, 130, 138, 153, 181, 198, 212, 226, 232, 248, 265, 285, 300, 315, 332, 360, 391, 409, 433, 462, 503, 543, 570, 591, 634, 724, 800], "ζ = 1/2": [76, 90, 113, 124, 132, 146, 157, 177, 189, 203, 219, 233, 244, 259, 286, 303, 318, 335, 372, 393, 420, 445, 455, 497, 559, 575, 593, 627, 714, 796]}, "(0, 0, ζ)": {"ζ = 0": [0, 0, 0, 154, 160, 160, 197, 197, 200, 220, 221, 240, 240, 256, 280, 280, 299, 343, 343, 344, 405, 464, 464, 467, 559, 559, 613, 613, 710, 807], "ζ = 3/4*": [53, 54, 90, 135, 140, 146, 187, 208, 215, 221, 231, 248, 251, 256, 282, 285, 292, 347, 350, 356, 412, 457, 457, 473, 546, 551, 617, 622, 717, 806], "ζ = 3/2": [87, 88, 107, 120, 123, 123, 190, 215, 216, 238, 238, 255, 256, 256, 285, 287, 287, 347, 367, 367, 420, 448, 448, 479, 541, 541, 623, 623, 725, 804]}}, "density_of_states": {"bin_width_cm-1": 50, "percent_of_modes": [0, 7, 11, 11, 13, 10, 9, 6, 6, 6, 4, 7, 4, 0, 3, 1, 2]}, "mean_frequency_cm-1": 334, "mean_frequency_by_element_cm-1": {"Ca": 210, "Mn": 199, "W": 188, "O": 422}, "debye_temperature_of_the_mean_frequency_K": 641, "widest_gap_cm-1": 72, "branch_groups": [{"branches": 24, "range_cm-1": [0, 507], "kinetic_energy_percent": {"O": 51, "Ca": 25, "Mn": 12, "W": 12}}, {"branches": 4, "range_cm-1": [541, 637], "kinetic_energy_percent": {"O": 97}}, {"branches": 1, "range_cm-1": [709, 737], "kinetic_energy_percent": {"O": 93}}, {"branches": 1, "range_cm-1": [796, 807], "kinetic_energy_percent": {"O": 99}}], "zero_point_energy_meV_per_atom": 62.2, "vibrational_free_energy_meV_per_atom": {"50 K": 62, "100 K": 60, "200 K": 51, "298 K": 33, "600 K": -57, "1000 K": -234}, "vibrational_entropy_J_per_K_mol_atoms": {"50 K": 1.3, "100 K": 5.1, "200 K": 13.5, "298 K": 20.7, "600 K": 35.9, "1000 K": 48.1}, "isochoric_heat_capacity_J_per_K_mol_atoms": {"50 K": 3.0, "100 K": 8.5, "200 K": 16.0, "298 K": 19.7, "600 K": 23.3, "1000 K": 24.3}, "isochoric_specific_heat_at_298_K_J_per_g_K": 0.474, "mean_on_site_force_constant_N_per_m": {"Ca": 124, "Mn": 147, "W": 623, "O": 201}, "rms_displacement_along_one_axis_at_298_K_Å": {"Ca": 0.089, "Mn": 0.077, "W": 0.062, "O": 0.089}, "rms_displacement_along_one_axis_at_0_K_Å": {"Ca": 0.049, "Mn": 0.042, "W": 0.028, "O": 0.058}, "rms_displacement_by_axis_at_298_K_Å": {"Ca": {"c": 0.1, "perpendicular to c": 0.084}, "Mn": {"c": 0.08, "perpendicular to c": 0.074}, "W": {"c": 0.067, "perpendicular to c": 0.06}, "O": {"c": 0.096, "perpendicular to c": 0.086}}}, "structure": {"cell": {"a": 5.558, "c": 13.85}, "sites": [["Ca", "3a", 0, 0, 0], ["Ca", "3a", 0, 0, 0.4999], ["Mn", "3a", 0, 0, 0.2327], ["W", "3a", 0, 0, 0.7256], ["O", "9b", 0.0129, 0.418, 0.4625], ["O", "9b", 0.0888, 0.7211, 0.3035]], "relaxed_in": "r²SCAN+U (U = 1.7 eV on Mn and 3 eV on W)", "starting_structure": "a calculated one from the Materials Project"}, "ground_state": {"method": "r²SCAN+U", "program": "dft", "energy_above_hull_meV_per_atom": 25, "magnetic_order": "antiferromagnetic"}, "notes_on_the_results": {"notes": ["The zone's boundary is listed only where a wave doubles the cell. The softest mode there has 54% of its kinetic energy on W, 27% on O and 18% on Ca.", "The forces are those of its calculated antiferromagnetic order at 0 K.", "The remaining notes are on the crystal's structure and ground state.", "The crystal lies 25 meV per atom above another structure of this formula, one from the Materials Project in space group P2_1/c."]}, "run_times": {"this_property": ["r²SCAN+U single point, 280 runs (spin-polarised): from 15 s (20 atoms, 108 k-points) to 2.9 min (40 atoms, 54 k-points) on 16 vCPUs, summing to 4.9 h.", "PBEsol+U single point (20 atoms, 32 k-points, spin-polarised): 25 s on 4 vCPUs (Intel Xeon).", "PBEsol+U single point (20 atoms, 168 k-points, spin-polarised): 16 s on 16 vCPUs (AMD EPYC).", "PBEsol+U relaxation (20 atoms, 32 k-points, spin-polarised, 6 steps): 28 s on 16 vCPUs (Intel Xeon).", "PBEsol+U single point with band energies, 3 runs (20 atoms, 168 k-points, spin-polarised): from 22 s (bands at 30 k-points) to 37 s (bands at 155 k-points) on 16 vCPUs (AMD EPYC), summing to 87 s.", "PBEsol+U DFPT permittivity and Born charges with their ground state (20 atoms, 75 k-points, further k-points of its own for the field's response, spin-polarised): 2.9 min on 16 vCPUs (Intel Xeon).", "phonopy, phonon spectrum and thermal properties from given force constants (10 atoms): 4 s on 4 vCPUs (AMD EPYC).", "phonopy, phonon density of states from given force constants (10 atoms): 2 s on 4 vCPUs (AMD EPYC).", "phonopy, phonon dispersion from given force constants (10 atoms): 1 s on 4 vCPUs (AMD EPYC).", "Together these used 80 vCPU-hours."]}}